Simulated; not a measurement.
{"formula": "SiI3", "space_group": "R-3", "property": "orbital make-up of the electronic states", "method": {"name": "r²SCAN+rVV10, with Löwdin's projections of the states", "program": "our DFT code", "known_error": "In our tests on 61 crystals, our DFT code and VASP agreed within 0.05 eV on a centre and 1 point on a share nine times in ten, but another choice of orbitals often changes a share by 10 to 60% of itself, and typically moves a centre by 0.1 eV, or by 0.3 for an early metal's d and 0.7 for a metal's p."}, "notes": ["Our DFT code projects the states on free atoms' orbitals, made orthogonal by Löwdin's method, and our own script averages over energy, so counts and shares are approximate.", "A shell's centre is the mean energy of the middle 80% of its filled states, over all its element's atoms, and its marks are the means around their 10% and 90% points. Its count includes its share of the bonds, so a formally empty shell has one too.", "Energies are from the valence-band top, and states are counted down to −17 eV. A shell may have gaps between its marks, so its centre is a mean and needn't be a level. Weight in a distant band can pull a mark far out, and the centre too.", "The shares of the highest filled and the lowest empty state are means over any states that are degenerate with them. Those within 0.3 eV can differ, since a flatter band nearby can outweigh that state.", "These states are calculated without spin–orbit coupling, which would split I 5p.", "The remaining notes are on the crystal's structure and ground state.", "In a crystal of molecules, the gap in r²SCAN+rVV10 was typically 35 to 45% narrower than by G₀W₀ in our tests.", "With spin–orbit coupling a gap in r²SCAN+rVV10 is usually too narrow, so it needn't be nearer the real one than the gap without."], "caution": "Some of these results are doubtful; see the notes after them.", "structure": {"cell": {"a": 7.158, "c": 22.121}, "sites": [["Si", "6c", 0, 0, 0.0528], ["I", "18f", 0.0057, 0.3286, 0.086]], "relaxed_in": "r²SCAN+rVV10", "starting_structure": "a measured one from the Crystallography Open Database"}, "values": {"filled_shells": {"Si 3p": {"electrons_per_atom": 2.4, "centre_eV": null, "lower_mark_eV": null, "upper_mark_eV": -1.8}, "I 5p": {"electrons_per_atom": 5.1, "centre_eV": -1.44, "lower_mark_eV": -3.8, "upper_mark_eV": -0.3}}, "shares_within_0.3_eV_of_the_valence_band_top_percent": {"I 5p": 95, "Si 3p": 3, "the rest": 2}, "shares_within_0.3_eV_of_the_conduction_band_bottom_percent": {"I 5p": 53, "Si 3p": 3, "the rest": 44}, "shares_of_the_highest_filled_state_percent": {"I 5p": 88, "Si 3p": 6, "the rest": 6}, "shares_of_the_lowest_empty_state_percent": {"I 5p": 53, "Si 3p": 4, "the rest": 44}}, "ground_state": {"method": "r²SCAN+rVV10", "program": "our DFT code", "energy_above_hull_meV_per_atom": 0, "magnetic_order": "none"}, "notes_on_the_results": {"notes": ["Part of Si 3p lies far down, among the s bands, which pull its lower mark down to −11.9 eV, and can pull its centre too, which comes out at −4.69 eV, so neither is given as a value.", "The rest of the states lies in shells that aren't named, such as most elements' outer s, or in no orbital, as between the atoms. At the conduction-band bottom it is so large that the named shells are a poor description."]}, "run_times": {"this_property": ["Our DFT code, r²SCAN+rVV10 single point with density of states (8 atoms, 5×5×5 k-mesh, 10×10×10 k-mesh for the density of states): 24 s on 16 vCPUs (AMD EPYC)."]}}